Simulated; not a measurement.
{"formula": "Zr4CO", "space_group": "Pnc2", "property": "optical response and colour of a metal", "method": {"name": "r²SCAN", "program": "dft", "known_error": "In our tests on 21 metals, its reflectance near 633 nm missed the measured one by 4 percentage points in the median, but by 19 to 28 in copper, TiN and AuAl₂, and in an earlier test by 38 in VN."}, "notes": ["The spectrum is that of independent particles, without local fields or spin–orbit coupling. The free electrons' damping isn't calculated, but taken as 0.1 eV. The transitions between bands are smeared by 0.1 eV, and their lifetimes, which would smooth peaks and dips, are left out.", "A reflectance is a flat surface's at normal incidence, and the colour is that of its mirror reflection in daylight. They and ε are means over polarisations. The film is free-standing and has that mean ε, and the sunlight is AM1.5G. The sphere is far smaller than the wavelength, and a value for a range is a mean over photon energy.", "The lowest plasmon is taken as the first energy at which ε₁ rises through zero with an ε₂ under 2, or under 5 if that zero is sharp. The strongest peak of energy loss can lie far higher. Over 8 eV ε₁ often grazes zero, so the plasmon can be many eV wide, and another zero could have counted. Its energy hasn't been tested against measurement."], "values": {"unscreened_plasma_energy_of_free_electrons_eV": 2.22, "least_unscreened_plasma_energy_over_polarisations_eV": 1.91, "polarisation_of_plasmon_and_onset": "along a", "lowest_plasmon_eV": 16.58, "interband_onset_eV": null, "reflectance_percent": {"450 nm": 44, "550 nm": 46, "633 nm": 47, "650 nm": 47}, "permittivity_at_633_nm": {"ε1": 2.5, "ε2": 16}, "interband_ε2": {"0.5 eV": 57, "0.75 eV": 42, "1 eV": 29, "1.25 eV": 24, "1.5 eV": 19, "2 eV": 15, "3 eV": 12, "5 eV": 8.4}, "colour_CIELAB": {"L*": 73, "a*": 0, "b*": 2, "C*": 2}, "sunlight_absorbed_by_an_opaque_piece_percent": 48, "daylight_through_a_10_nm_film_percent": 30, "width_of_hyperbolic_range_eV": 0.0, "absorption_of_a_small_sphere_in_water_um2_per_um3": {"400 to 700 nm": 16, "700 to 1350 nm": 6.6}, "mean_interband_ε2_from_800_to_2500_nm": 32}, "structure": {"cell": {"a": 5.736, "b": 5.285, "c": 6.51}, "sites": [["Zr", "4c", 0.169, 0.2453, 0], ["Zr", "4c", 0.3326, 0.7394, 0.2467], ["C", "2a", 0, 0, 0.7512], ["O", "2b", 0.5, 0, 0.9992]], "relaxed_in": "r²SCAN", "starting_structure": "a calculated one from the Alexandria database"}, "ground_state": {"method": "r²SCAN", "program": "dft", "energy_above_hull_meV_per_atom": 70, "magnetic_order": "none"}, "notes_on_the_results": {"notes": ["The free electrons' plasma energy is 2.22 eV (2.6 along a, 1.9 along b and 2.1 along c). The plasmon is given for light polarised along a, where the crystal conducts best. That polarisation's ε₁ first rises through zero at 0.97 eV, but with an ε₂ of 23 that is too damped to count as a plasmon. The lowest zero that is sharp, or has little loss, is the plasmon at 16.58 eV.", "For light polarised along a, the ε₂ of the transitions between bands is already over 1 at 0.3 eV, the lowest energy that is looked at, so no onset is given. A clear window, in which it stays under 1 just above the plasmon, is looked for only where the plasmon lies under 5 eV.", "At 633 nm, depending on the polarisation, it reflects 42% along a, 47% along b and 52% along c, a contrast of 9 points by the unrounded values.", "The absorption of a small sphere of it in water has no strong, clear peak between 0.5 and 5 eV, but rises to 54 μm² per μm³ by 5 eV. The sphere's plasmon needs ε₁ near −3.5 and a small ε₂.", "From 3.58 eV to 5.24 eV, ε₁ is negative for one polarisation and positive for another, and that is the widest of several such stretches. But to count as hyperbolic it has to be larger in size than ε₂ in both, and no such range is 0.05 eV wide. Within that stretch it comes nearest at 4.51 eV, where ε is 1.1 + 9.7i along a, −0.98 + 8.6i along b and 0.21 + 9.9i along c."]}, "run_times": {"this_property": ["r²SCAN single point with independent-particle optics (12 atoms, 300 k-points, 100 empty bands): 44 min on 4 vCPUs (AMD EPYC)."]}}